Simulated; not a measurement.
{"formula": "LuScO3", "space_group": "P6_3cm", "property": "Pockels effect", "method": {"name": "r²SCAN perturbation theory for χ⁽²⁾, the Raman tensors, the Born charges and the vibrations at Γ, in a clamped cell at 0 K and at low optical frequency", "program": "The DFT code, with our own scripts for combining those by Veithen, Gonze and Ghosez's formula", "known_error": "In our tests on ten bulk crystals with gaps over 1.5 eV in r²SCAN, a main entry was typically 16% from the measured one and 0.6 to 1.3 times it, but three or four times off against films of AlN and GaN, and other entries were rougher."}, "notes": ["r is in Voigt's notation, with x along a and z along c. Symmetry gives the entries that aren't listed, and all change sign in the inverted crystal.", "Each largest value is over all polarisations of the light and directions of the field. The field's sense, which isn't given, is the one that makes r positive, and its parts' signs follow that.", "A field E changes the refractive index n by −n³rE/2.", "The remaining notes are on the crystal's structure and ground state.", "The gap in r²SCAN is typically 20 to 30% too narrow, by our tests."], "structure": {"cell": {"a": 6.082, "c": 12.086}, "sites": [["Lu", "2a", 0, 0, 0], ["Lu", "4b", "1/3", "2/3", 0.0393], ["Sc", "6c", 0.3336, 0, 0.2729], ["O", "2a", 0, 0, 0.3013], ["O", "4b", "1/3", "2/3", 0.2504], ["O", "6c", 0.3055, 0, 0.1037], ["O", "6c", 0.3623, 0, 0.4405]], "relaxed_in": "r²SCAN", "starting_structure": "a calculated one from the Materials Project"}, "values": {"largest_r_pm_per_V": 1.96, "largest_n3r_pm_per_V": 17.0, "largest_n3r_over_the_permittivity_along_the_field_pm_per_V": 0.86, "of_the_largest_r": {"light_polarised": "along c", "field": "along c", "electrons_part_pm_per_V": 0.25, "ions_part_pm_per_V": 1.72, "clamped_permittivity_along_the_field": 19.7, "vibrations_that_give_most": [{"frequency_cm-1": 190, "part_pm_per_V": 1.84, "kinetic_energy": "63% on O and 29% on Lu"}, {"frequency_cm-1": 107, "part_pm_per_V": 1.02, "kinetic_energy": "95% on Lu"}, {"frequency_cm-1": 246, "part_pm_per_V": -0.71, "kinetic_energy": "91% on O"}]}, "r_pm_per_V": {"r33": -1.96, "r13": 0.61, "r51": 0.57}, "electrons_parts_pm_per_V": {"r33": -0.25, "r13": 0.12, "r51": 0.11}, "ions_parts_pm_per_V": {"r33": -1.72, "r13": 0.49, "r51": 0.46}, "refractive_indices_for_light_polarised": {"across c": 1.992, "along c": 2.052}}, "ground_state": {"method": "r²SCAN", "program": "dft", "energy_above_hull_meV_per_atom": 45, "magnetic_order": "none"}, "notes_on_the_results": {"notes": ["The electrons' response keeps r²SCAN's own gap, which is about 3.4 eV on its k-mesh, though a mesh can miss the band edges. The cell is clamped, as above its acoustic resonances, so the part that a piezoelectric strain adds is left out.", "The product n³r is largest for about the same light and field as r.", "The ratio of n³r to the clamped permittivity along the field is largest for about the same light and field as r."]}, "run_times": {"this_property": ["r²SCAN DFPT Raman tensors and χ⁽²⁾ with their ground state (30 atoms, 18 k-points, 32-point k-mesh for the density and further k-points of its own for the field's response): 69 s on 16 vCPUs (AMD EPYC).", "r²SCAN DFPT Γ-point phonons, permittivity and Born charges with their ground state (30 atoms, 32 k-points, further k-points of its own for the field's response): 5.2 min on 4 vCPUs (Intel Xeon 6975P-C).", "Together these used 39 vCPU-minutes."]}}